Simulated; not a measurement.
{"formula": "BaSr4Al5Sn", "space_group": "P-6m2", "property": "plasma frequency and Fermi velocity", "method": {"name": "r²SCAN", "program": "The DFT code and BoltzTraP2 26.3.1", "known_error": "In our tests on 28 metals, its plasma frequencies missed the measured ones by 13% in the median and were mostly too high, most of all in the magnets Fe and FeSn, at 1.7 and 2.6 times the measured."}, "notes": ["BoltzTraP2 interpolated the bands from 150 irreducible k-points. The sums over the Fermi surface are at 300 K, without spin–orbit coupling. The plasma frequency is Drude's, unscreened. All electrons are taken to have one mean free path λ, which isn't calculated. Correlations that make electrons heavier are left out."], "structure": {"cell": {"a": 5.873, "c": 10.981}, "sites": [["Ba", "1a", 0, 0, 0], ["Sr", "2h", "1/3", "2/3", 0.328], ["Sr", "2i", "2/3", "1/3", 0.1964], ["Al", "2g", 0, 0, 0.3129], ["Al", "3k", 0.8265, 0.1735, 0.5], ["Sn", "1c", "1/3", "2/3", 0]], "relaxed_in": "r²SCAN", "starting_structure": "a calculated one from the Open Quantum Materials Database"}, "values": {"plasma_frequency_eV": 2.54, "rms_fermi_velocity_1e5_m_per_s": 4.43, "resistivity_times_mean_free_path_1e-16_ohm_m2": 35.8, "lowest_plasma_frequency_eV": 2.44, "highest_plasma_frequency_eV": 2.72, "resistivity_times_mean_free_path_along_best_axis_1e-16_ohm_m2": 34.3, "resistivity_times_mean_free_path_along_worst_axis_1e-16_ohm_m2": 36.6}, "ground_state": {"method": "r²SCAN", "program": "dft", "energy_above_hull_meV_per_atom": 30, "magnetic_order": "none"}, "notes_on_the_results": {"notes": ["The plasma frequency is 2.44 eV in the ab plane and 2.72 along c, with a root mean square of 2.54. On their own k-mesh, these sums have 0.38 states per eV and atom at the Fermi level.", "The resistivity times λ is 36.6 × 10⁻¹⁶ Ω m² in the ab plane and 34.3 along c, with a harmonic mean of 35.8."]}, "run_times": {"this_property": ["r²SCAN single point with band energies (11 atoms, 196 k-points, bands at 30 k-points): 20 s on 4 vCPUs (AMD EPYC).", "r²SCAN single point with band energies, 4 runs (11 atoms, 196 k-points): from 12 s (bands at 64 k-points) to 26 s (bands at 320 k-points) on 16 vCPUs (AMD EPYC), summing to 75 s.", "BoltzTraP2, band interpolation and Boltzmann transport, 3 runs (11 atoms, 6 bands): from 3 s (30 irreducible k-points) to 3 s (150 irreducible k-points) on 4 vCPUs (Intel Xeon), summing to 9 s.", "Together these used 22 vCPU-minutes."]}}